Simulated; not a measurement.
{"material": "amorphous Sb₃₆Te₆₄", "family": "selector and phase-change alloys", "design": {"base": "Sb", "second": "Te", "second_percent": 64, "third": null, "third_percent": 0, "fourth": null, "fourth_percent": 0}, "nominal_atomic_percent": {"Sb": 36.0, "Te": 64.0}, "method": "One cell of this glass, which learned potentials quenched from the melt and DFT then relaxed. One cell's values scatter about the glass's. The melts were cooled under a load, which was chosen to bring six trial glasses near their measured densities. So fast a quench leaves more disorder than a real glass has, and the composition may really crystallise or unmix. The cells were relaxed in r²SCAN+rVV10 at one k-point, without spin, first by VASP and then more tightly by our DFT code, which moved this cell's atoms by up to 1.48 Å. The density, the neighbours, the spectrum and HSE06's levels are our DFT code's, of the cells as it left them. The moduli, the formation energy and any dielectric constant are VASP's, of the cells as VASP had left them. A cell counts as relaxed if no force is over 0.15 eV/Å. A learned potential proposes how the ions follow a strain or a field, and directions in which it slides are pinned. That can leave one cell's modulus a fifth too high. The moduli are Voigt's averages, an upper bound. Neighbours are counted within 0.4 Å of the sum of their covalent radii but not across four-membered rings, and their means are over the atoms. The mean bond length averages each kind of bond's median. The formation energy is from the elements' crystals and molecules, whose runs had their own cutoff and k-meshes, with no correction. The electrons' responses are plain r²SCAN's. The spectrum is our DFT code's, of independent electrons on a 2×2×2 mesh, with the empty bands raised by HSE06's shift. Tauc's line is fitted where α is 100,000 to 400,000 per cm. The index is at 1550 nm, from that spectrum alone. The index leaves out the defects' absorption, below the Tauc gap or under 0.25 eV in r²SCAN. From that cut up to the foot of the range of Tauc's fit, or to 0.2 eV above the cut if that is higher, ε₂ is capped by a curve of Tauc's form, (1 − cut/E)², which is scaled to meet the spectrum there, so that ε₂ falls to zero with no step. That shape is a choice. The cut, and the share of ε₂ that the cap keeps, are the whole glass's. A nearly gapless cell's index can be a fifth from the others'.", "check_against_measurements": {"summary": "Against measurements on chalcogenide films and glasses, this method's mean error, and its root-mean-square error in a change, were: density 3% low and 4% (32 cases, and 1 with no value); Young's modulus 14% low and 20% (32 cases); index 7% high and 11% (18 cases); dielectric constant κ 4% high and 24% (8 cases, and 2 with no value); Tauc gap 22% low and 29% (27 cases). Over amorphous materials of all sorts, they were 1% high and 2% for 50 bond lengths, and 1% high and 13% for 53 coordination numbers. Between like materials the Tauc gap did no better than predicting no change. There were too few cases to judge dielectric constant κ. No formation energy or thermal conductivity was compared. The check didn't have the cap on the spectrum, or our DFT code's relaxation, spectra and levels, so the errors with those are untested.", "properties": {"density": {"bar": "met", "least_change_taken_as_resolved": "10%"}, "Young's modulus": {"bar": "missed, with an error in a change of 20%, against a bar of 13% and 44% for predicting no change", "least_change_taken_as_resolved": "22%"}, "refractive index": {"bar": "missed, with an error in a change of 11%, against a bar of 3.5% and 22% for predicting no change", "least_change_taken_as_resolved": "13%"}, "mean bond length": {"bar": "missed, with an error in a change of 2.7% among films, against a bar of 2% and 22% for predicting no change", "least_change_taken_as_resolved": "4%"}, "mean coordination number": {"bar": "missed, with an error in a change of 13% (15% among films), against a bar of 10% and 69% for predicting no change", "least_change_taken_as_resolved": "17%"}}, "failed": {"Tauc gap, between like materials": "an error in a change of 29%, against a bar of 9% and 24% for predicting no change"}}, "atoms_in_the_cell": {"Sb": 36, "Te": 64}, "density_g_per_cm3": 5.756, "youngs_modulus_gpa": null, "mean_coordination": 2.54, "mean_bond_length_angstrom": 2.866, "formation_energy_ev_per_atom": 0.018, "refractive_index": 4.552, "tauc_gap_ev": 0.773, "bulk_modulus_gpa": null, "shear_modulus_gpa": null, "hse06_gap_between_levels_at_gamma_ev": null, "failures": ["It gave no response to a field. As VASP had left it, its gap in r²SCAN is under 0.25 eV, which is too narrow for a finite field."], "structure_from_the_learned_potential": {"cubic_cell_side_angstrom": 15.037, "positions_angstrom": {"Sb": [[2.23, 1.071, 7.602], [8.984, 9.515, 0.884], [7.625, 5.631, 4.678], [11.145, 1.888, 8.023], [7.313, 2.528, 14.938], [5.891, 14.698, 2.279], [3.741, 5.776, 11.998], [7.593, 7.794, 8.731], [13.056, 8.569, 6.823], [8.685, 4.508, 11.527], [10.216, 4.329, 5.21], [14.336, 4.121, 7.23], [9.347, 13.612, 9.269], [14.808, 4.97, 11.517], [6.004, 14.858, 8.135], [12.924, 14.857, 9.812], [11.356, 7.581, 10.493], [1.409, 6.562, 4.411], [13.117, 8.136, 2.498], [1.101, 6.131, 0.291], [4.41, 4.663, 6.941], [6.128, 11.231, 10.461], [5.324, 12.102, 5.433], [9.227, 10.537, 6.715], [10.36, 0.916, 12.743], [13.484, 3.693, 3.08], [0.67, 11.478, 7.944], [9.644, 14.174, 1.445], [10.67, 11.235, 3.708], [2.04, 0.535, 3.606], [4.724, 11.016, 1.038], [3.309, 3.295, 13.41], [14.095, 14.233, 13.182], [3.369, 8.488, 8.261], [4.762, 4.467, 2.611], [13.883, 13.589, 3.111]], "Te": [[5.927, 9.158, 14.209], [2.775, 11.263, 4.261], [4.095, 12.756, 8.102], [11.641, 9.853, 12.212], [10.298, 7.762, 6.928], [4.288, 1.918, 1.248], [9.864, 3.653, 13.979], [9.058, 1.658, 9.947], [1.65, 14.859, 14.169], [7.627, 10.994, 12.913], [9.068, 1.926, 6.127], [2.479, 13.026, 2.148], [6.833, 14.115, 10.773], [1.845, 10.068, 10.1], [12.363, 5.934, 12.631], [2.447, 10.163, 13.928], [12.06, 12.999, 7.419], [6.737, 9.222, 6.358], [9.917, 8.26, 3.238], [1.093, 9.162, 6.357], [1.104, 8.499, 2.34], [2.428, 5.909, 8.84], [0.343, 14.135, 5.459], [13.293, 10.607, 4.452], [1.524, 4.361, 2.566], [13.192, 2.152, 5.637], [0.244, 13.517, 10.655], [0.511, 3.555, 13.981], [8.209, 1.332, 2.684], [2.905, 0.891, 11.873], [6.292, 3.148, 12.138], [9.872, 7.135, 14.695], [13.969, 7.463, 9.38], [7.162, 5.104, 8.105], [11.734, 0.556, 0.264], [13.556, 8.718, 13.845], [11.315, 14.278, 4.059], [11.284, 11.278, 0.882], [14.688, 1.108, 1.926], [4.275, 6.876, 4.962], [1.298, 7.205, 12.321], [13.18, 5.648, 0.828], [13.188, 1.746, 12.113], [11.143, 13.308, 11.629], [7.329, 5.437, 1.825], [8.07, 13.367, 6.458], [4.834, 14.899, 4.925], [10.638, 3.608, 2.55], [11.888, 4.495, 8.734], [3.645, 12.023, 12.039], [4.156, 6.212, 14.859], [2.074, 3.073, 5.612], [14.951, 11.101, 14.659], [5.383, 8.285, 10.528], [0.16, 2.179, 9.167], [9.14, 10.662, 9.581], [4.303, 2.222, 9.139], [8.304, 7.268, 12.395], [6.12, 3.215, 4.867], [7.891, 14.853, 14.086], [13.185, 6.313, 4.703], [4.954, 13.22, 14.288], [7.012, 11.778, 2.727], [13.033, 10.816, 8.832]]}}, "structure_relaxed_by_dft": {"cubic_cell_side_angstrom": 15.356, "positions_angstrom": {"Sb": [[2.17, 1.102, 7.74], [9.183, 9.489, 1.219], [8.009, 5.701, 4.691], [10.9, 1.83, 8.614], [7.785, 2.759, 0.15], [6.071, 15.135, 2.329], [3.81, 5.756, 12.255], [7.42, 7.961, 8.958], [13.154, 8.684, 6.864], [8.935, 4.63, 11.961], [10.481, 4.283, 5.404], [14.345, 3.968, 7.521], [9.607, 13.759, 9.358], [15.045, 5.125, 11.735], [6.098, 15.206, 8.165], [13.325, 15.208, 10.037], [12.107, 8.181, 10.833], [1.549, 6.412, 4.429], [13.267, 8.172, 2.74], [0.721, 6.341, 0.414], [4.419, 4.853, 6.98], [6.182, 11.616, 10.502], [5.56, 12.462, 5.484], [9.314, 10.613, 6.922], [10.699, 1.018, 13.112], [13.815, 3.374, 3.616], [0.492, 11.658, 8.137], [9.714, 14.477, 1.322], [11.006, 11.633, 3.931], [1.984, 0.79, 3.6], [4.775, 11.33, 1.423], [3.047, 3.361, 13.772], [14.807, 14.366, 13.468], [3.21, 8.734, 8.255], [5.088, 4.686, 2.534], [14.182, 13.731, 2.987]], "Te": [[5.845, 8.833, 14.432], [3.047, 11.405, 3.834], [4.117, 13.196, 8.074], [13.4, 10.35, 12.178], [10.454, 7.931, 7.368], [4.87, 2.127, 1.1], [10.371, 3.807, 14.246], [8.857, 2.116, 10.594], [1.951, 15.27, 14.457], [7.325, 11.546, 13.232], [9.032, 2.18, 6.555], [2.757, 13.321, 1.802], [6.922, 14.481, 10.774], [1.657, 10.168, 10.201], [12.738, 6.351, 12.887], [2.558, 10.184, 14.226], [11.97, 13.116, 7.535], [6.785, 9.403, 6.575], [10.313, 8.183, 3.435], [1.077, 9.551, 6.355], [1.103, 8.457, 2.552], [2.446, 6.084, 8.788], [0.604, 14.186, 5.123], [13.672, 11.045, 4.552], [1.72, 4.444, 2.341], [13.295, 1.844, 6.036], [0.328, 13.79, 10.823], [0.27, 3.712, 14.201], [8.478, 1.135, 2.941], [3.041, 1.104, 12.066], [6.535, 3.556, 12.972], [10.091, 7.695, 14.584], [14.253, 7.321, 9.201], [7.007, 5.322, 8.188], [11.97, 0.434, 0.277], [14.07, 9.038, 14.558], [11.609, 14.48, 3.938], [11.325, 11.332, 1.124], [14.85, 1.183, 2.051], [4.341, 7.011, 5.006], [1.394, 7.215, 12.402], [13.37, 5.731, 1.134], [13.704, 1.477, 12.397], [11.396, 13.703, 11.669], [7.699, 5.664, 1.836], [8.158, 13.542, 6.52], [4.837, 15.2, 4.879], [11.084, 3.214, 2.873], [12.028, 4.346, 9.132], [3.461, 12.026, 12.345], [4.346, 6.495, 14.995], [1.954, 2.959, 5.581], [0.235, 11.262, 15.316], [5.292, 8.61, 10.657], [0.265, 2.314, 9.438], [9.111, 10.969, 9.799], [4.29, 2.193, 9.228], [7.913, 7.887, 12.821], [6.281, 3.416, 4.805], [8.143, 0.065, 14.345], [13.523, 6.479, 5.011], [5.357, 13.292, 14.105], [7.117, 12.129, 2.82], [13.127, 11.086, 8.995]]}}, "structure_as_vasp_had_left_it": {"cubic_cell_side_angstrom": 15.285, "positions_angstrom": {"Sb": [[2.121, 1.173, 7.76], [9.085, 9.237, 1.323], [7.861, 5.762, 4.649], [11.095, 1.794, 8.155], [7.521, 2.624, 15.236], [5.955, 15.074, 2.28], [3.729, 5.856, 12.079], [7.658, 7.864, 8.962], [13.377, 8.777, 6.88], [8.914, 4.602, 11.93], [10.402, 4.365, 5.251], [14.379, 4.192, 7.465], [9.385, 13.924, 9.639], [15.064, 5.043, 11.71], [6.041, 15.166, 8.243], [13.12, 15.133, 10.023], [11.646, 7.656, 10.59], [1.575, 6.597, 4.434], [13.471, 8.106, 2.594], [1.205, 6.222, 0.277], [4.428, 4.736, 6.974], [6.228, 11.354, 10.533], [5.383, 12.442, 5.43], [9.327, 10.84, 7.012], [10.631, 0.909, 13.067], [13.768, 3.751, 3.195], [0.749, 11.693, 8.032], [9.604, 14.32, 1.434], [10.925, 11.352, 3.936], [1.941, 0.666, 3.509], [4.817, 11.321, 1.027], [3.346, 3.362, 13.57], [14.523, 14.375, 13.417], [3.425, 8.662, 8.41], [4.912, 4.684, 2.501], [14.017, 13.774, 3.056]], "Te": [[6.074, 9.346, 14.405], [2.838, 11.593, 4.169], [4.083, 13.118, 8.045], [11.91, 9.995, 12.279], [10.634, 8.108, 7.317], [4.557, 2.078, 1.125], [10.164, 3.681, 14.301], [9.13, 1.662, 10.202], [1.778, 15.203, 14.379], [7.555, 11.306, 13.112], [9.043, 2.133, 6.265], [2.514, 13.317, 2.002], [6.738, 14.337, 10.903], [1.801, 10.228, 10.22], [12.498, 5.848, 12.658], [2.679, 10.145, 14.016], [12.145, 13.207, 7.74], [6.892, 9.42, 6.666], [10.355, 8.085, 3.538], [1.295, 9.449, 6.384], [1.215, 8.537, 2.404], [2.477, 6.063, 8.918], [0.364, 14.377, 5.295], [13.629, 10.922, 4.563], [1.663, 4.428, 2.547], [13.354, 2.229, 5.738], [0.189, 13.746, 10.798], [0.554, 3.635, 14.179], [8.352, 1.304, 2.726], [2.971, 0.965, 12.005], [6.479, 3.287, 12.476], [10.316, 7.249, 14.936], [14.208, 7.403, 9.404], [7.098, 5.258, 8.236], [11.86, 0.305, 0.321], [13.712, 8.99, 14.114], [11.399, 14.307, 4.045], [11.136, 11.224, 1.096], [14.795, 1.137, 1.935], [4.4, 6.951, 5.0], [1.291, 7.286, 12.488], [13.465, 5.832, 0.863], [13.479, 1.62, 12.452], [11.352, 13.559, 11.841], [7.504, 5.752, 1.819], [8.147, 13.601, 6.705], [4.852, 15.198, 4.902], [10.959, 3.426, 2.673], [11.906, 4.361, 8.902], [3.569, 12.119, 12.229], [4.214, 6.338, 14.965], [2.002, 3.11, 5.697], [0.139, 11.102, 14.744], [5.512, 8.406, 10.754], [0.087, 2.283, 9.374], [9.146, 10.901, 9.887], [4.237, 2.272, 9.259], [8.427, 7.319, 12.912], [6.201, 3.404, 4.797], [8.016, 15.224, 14.291], [13.542, 6.408, 4.912], [5.037, 13.434, 14.336], [7.04, 12.072, 2.698], [13.349, 11.027, 8.917]]}}, "notes_on_the_results": {"why_null": "Values of hse06_gap_between_levels_at_gamma_ev, youngs_modulus_gpa, bulk_modulus_gpa and shear_modulus_gpa that aren't known to be sound are left out."}, "run_times": ["melt and quench on a learned NEP in LAMMPS, and an anneal on PET-MAD-S 1.6, 6 runs (100 atoms): 1,119 to 1,434 s each on 4 vCPUs (AMD EPYC).", "r²SCAN+rVV10 relaxation in our DFT code, 5 runs (100 atoms): 143 to 759 s each on 8 vCPUs (Intel Xeon).", "r²SCAN optical spectrum and HSE06 levels in our DFT code, 5 runs (100 atoms): 131 to 468 s each on 16 vCPUs (AMD EPYC, Intel Xeon)."]}